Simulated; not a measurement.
{"formula": "V2Rh3Pd3", "space_group": "Pmmm", "property": "magnetic ordering temperature, exchange couplings and magnons", "method": {"name": "r²SCAN linear response, with a classical Monte Carlo", "program": "The DFT code and UppASD 6.0.2"}, "notes": ["The spins are turned slightly, with all the electrons free to relax, and the energy is mapped on E = −Σ J e·e over pairs of unit vectors, so a positive J favours parallel spins.", "The Curie–Weiss temperature is much rougher than an ordering temperature, and can have the wrong sign where couplings compete.", "A coupling's neighbours are the number of such pairs that an atom of its first site has, on average.", "An element's sites are numbered as they come in the structure.", "The remaining notes are on the crystal's structure and ground state.", "r²SCAN can give a metal moments that are too large, or that the real one lacks, and can choose the wrong order."], "caution": "Some of these results are doubtful; see the notes after them.", "structure": {"cell": {"a": 3.827, "b": 3.895, "c": 7.508}, "sites": [["V", "2q", 0, 0, 0.2446], ["Rh", "1b", 0.5, 0, 0], ["Rh", "1d", 0.5, 0, 0.5], ["Rh", "1e", 0, 0.5, 0], ["Pd", "1g", 0, 0.5, 0.5], ["Pd", "2t", 0.5, 0.5, 0.2484]], "relaxed_in": "r²SCAN", "starting_structure": "a calculated one from the Alexandria database"}, "values": {"curie_temperature_K": 286, "mean_field_temperature_K": 341, "curie_weiss_temperature_K": 341, "model_keeps_the_order": true, "magnon_bandwidth_meV": 279, "mean_spins_by_hirshfeld_partitioning_μB": {"V": 1.17}, "chief_couplings": [{"pair": "V–V", "distance_Å": 3.67, "neighbours": 1, "J_meV": 2.7}, {"pair": "V–V", "distance_Å": 3.83, "neighbours": 1, "J_meV": 2.1}, {"pair": "V–V", "distance_Å": 3.83, "neighbours": 2, "J_meV": -1.0}, {"pair": "V–V", "distance_Å": 3.89, "neighbours": 2, "J_meV": -2.5}, {"pair": "V–V", "distance_Å": 5.3, "neighbours": 2, "J_meV": 11.2}, {"pair": "V–V", "distance_Å": 5.35, "neighbours": 2, "J_meV": 10.4}, {"pair": "V–V", "distance_Å": 5.42, "neighbours": 2, "J_meV": 11.8}, {"pair": "V–V", "distance_Å": 5.46, "neighbours": 2, "J_meV": 3.4}, {"pair": "V–V", "distance_Å": 5.46, "neighbours": 4, "J_meV": 1.5}]}, "ground_state": {"method": "r²SCAN", "program": "dft", "energy_above_hull_meV_per_atom": 76, "magnetic_order": "ferrimagnetic", "kind_of_order_is_decided_in_this_method": null}, "notes_on_the_results": {"notes": ["In this calculation it is a metal. The moments on Rh1 (0.51 μB), Rh2 (0.52 μB), Rh3 (0.55 μB), Pd1 (0.17 μB) and Pd2 (0.18 μB) count as induced, and not as spins. Induced moments are by Hirshfeld's partitioning. The spins of V are given the atoms' own moments, by Hirshfeld's partitioning, since the DFT code's figure for the moment that turns with each is much smaller, or of the other sign. The magnons depend on that choice, and are rough.", "All of one atom's couplings add up to: V +88.3 meV. The model fades them out between 12 and 24 Å, and each sum is of the faded ones, though the chief couplings are given whole.", "In the model this order is stable against every small turn, so no spiral, canting or other order lies lower.", "Moments this small change their size as they turn, which the model leaves out, so the temperatures may be wrong by a factor of two or more.", "The magnons are from linear spin-wave theory without anisotropy, and the stiffness D of ħω = Dq² is 8500 meV Å², the geometric mean of three principal values that run from 5800 to 12000. That is an exchange stiffness A of 7.3 pJ/m. The stiffness is for the crystal's own net moment, which is 0.10 times the sum of the model's spins. With the two so far apart, neither stiffness is given as a value. The higher magnons would be broadened by the electrons' spin flips. The model holds these small moments at a fixed size, so its magnons may be far off.", "The response is on a k-mesh of 1,000 points, with a smearing of 0.1 eV.", "A metal's distant couplings converge slowly. In our test on 142 metals of up to 16 atoms, by the force theorem, a k-mesh 1.5 times as fine, with the couplings faded out by 36 Å, changed the mean-field temperature by a median 1%. It changed those stiffnesses and magnon speeds that we would give as values by a median 3%, and one in ten by over 14%, and it reversed the order's stability against small turns in 9 of the metals.", "The remaining notes are on the crystal's structure and ground state.", "Whether the kind of order is decided isn't given, since it didn't pass our checks."]}, "run_times": {"this_property": ["r²SCAN single point (8 atoms, 144 k-points, spin-polarised, light settings): 18 s on 4 vCPUs (Intel Xeon).", "r²SCAN single point with exchange couplings (8 atoms, 1,000 k-points, spin-polarised): 14 min on 16 vCPUs (Intel Xeon).", "UppASD, classical Heisenberg Monte Carlo temperature scan with the model's ground state and spin waves (2 spins and 1,028 couplings per cell, supercells of some thousands of spins): 6.3 min on 2 vCPUs (AMD EPYC).", "Together these used 3.9 vCPU-hours."]}}